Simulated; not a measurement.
{"formula": "BaRu4As12", "space_group": "Im-3", "property": "plasma frequency and Fermi velocity", "method": {"name": "r²SCAN", "program": "The DFT code and BoltzTraP2 26.3.1", "known_error": "In our tests on 28 metals, its plasma frequencies missed the measured ones by 13% in the median and were mostly too high, most of all in the magnets Fe and FeSn, at 1.7 and 2.6 times the measured."}, "notes": ["BoltzTraP2 interpolated the bands from 273 irreducible k-points. The sums over the Fermi surface are at 300 K, without spin–orbit coupling. The plasma frequency is Drude's, unscreened. All electrons are taken to have one mean free path λ, which isn't calculated. Correlations that make electrons heavier are left out."], "values": {"plasma_frequency_eV": 1.55, "rms_fermi_velocity_1e5_m_per_s": 3.04, "resistivity_times_mean_free_path_1e-16_ohm_m2": 66.5}, "structure": {"cell": {"a": 8.585}, "sites": [["Ba", "2a", 0, 0, 0], ["Ru", "8c", 0.25, 0.25, 0.25], ["As", "24g", 0, 0.1512, 0.3535]], "relaxed_in": "r²SCAN", "starting_structure": "a calculated one from the Materials Project"}, "ground_state": {"method": "r²SCAN", "program": "dft", "energy_above_hull_meV_per_atom": 15, "magnetic_order": "none"}, "notes_on_the_results": {"notes": ["On their own k-mesh, these sums have 0.19 states per eV and atom at the Fermi level."]}, "run_times": {"this_property": ["r²SCAN single point with band energies, 7 runs (17 atoms, 6×6×6 k-mesh): from 10 s (bands at 45 k-points) to 61 s (bands at 119 k-points) on 16 vCPUs (Intel Xeon), summing to 3.8 min.", "BoltzTraP2, band interpolation and Boltzmann transport, 4 runs (17 atoms): from 3 s (9 bands, 23 irreducible k-points) to 4 s (9 bands, 273 irreducible k-points) on 4 vCPUs (AMD EPYC), summing to 13 s.", "Together these used 61 vCPU-minutes."]}}